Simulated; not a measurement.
{"formula": "La2MgRh3Si4", "space_group": "P-4m2", "property": "electric field gradients and quadrupole couplings", "method": {"name": "r²SCAN", "program": "dft", "known_error": "In our tests on 74 crystals, 83 quadrupole couplings of various elements lay typically 10% from the measured ones, and within 25% four times in five, though small ones can be far off."}, "notes": ["The gradients are for atoms at rest. Vzz is the tensor's principal value of largest size. A coupling is the size of eQVzz/h, for the isotope's tabulated quadrupole moment Q (Stone, IAEA, INDC(NDS)-0833, 2021). A site's number counts its element's sites in the structure's order."], "values": {"sites": {"La": {"Vzz_1e21_V_per_m2": 6.57, "asymmetry": 0.48, "Vzz_axis": "along c", "isotope": "139La", "quadrupole_coupling_size_MHz": 32.7, "highest_NQR_line_MHz": 6.84}, "Mg": {"Vzz_1e21_V_per_m2": 0.1, "asymmetry": 0.0, "isotope": "25Mg", "quadrupole_coupling_size_MHz": 0.476, "highest_NQR_line_MHz": 0.143}, "Rh1": {"Vzz_1e21_V_per_m2": -2.04, "asymmetry": 0.0}, "Rh2": {"Vzz_1e21_V_per_m2": 0.29, "asymmetry": 0.1}, "Si1": {"Vzz_1e21_V_per_m2": -2.38, "asymmetry": 0.0}, "Si2": {"Vzz_1e21_V_per_m2": -2.51, "asymmetry": 0.0}, "Si3": {"Vzz_1e21_V_per_m2": -0.73, "asymmetry": 0.21}}}, "structure": {"cell": {"a": 4.239, "c": 10.257}, "sites": [["La", "2g", 0, 0.5, 0.2606], ["Mg", "1a", 0, 0, 0], ["Rh", "1b", 0.5, 0.5, 0], ["Rh", "2g", 0, 0.5, 0.6159], ["Si", "1c", 0.5, 0.5, 0.5], ["Si", "1d", 0, 0, 0.5], ["Si", "2g", 0, 0.5, 0.8533]], "relaxed_in": "r²SCAN", "starting_structure": "a calculated one from the Alexandria database"}, "ground_state": {"method": "r²SCAN", "program": "dft", "energy_above_hull_meV_per_atom": 85, "magnetic_order": "none"}, "notes_on_the_results": {"notes": ["At Mg, Rh1, Rh2, Si1, Si2 and Si3, a coarser mesh of k-points may change the gradient by up to a quarter, or by 0.04 × 10²¹ V/m² where it is small."]}, "run_times": {"this_property": ["r²SCAN single point with electric field gradients (10 atoms, 2,250 k-points): 21 s on 16 vCPUs (AMD EPYC).", "r²SCAN single point with electric field gradients (10 atoms, 968 k-points): 23 s on 4 vCPUs (AMD EPYC).", "Together these used 7.1 vCPU-minutes."]}}